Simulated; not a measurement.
{"formula": "InP", "space_group": "F-43m", "property": "a dopant's or impurity's charge states, levels and formation energy", "of": {"defect": "interstitial Al"}, "series": ["Guests between the atoms in InP (F-43m)", "Al between the atoms in different crystals"], "results": {"r²SCAN+rVV10": {"method": {"name": "r²SCAN+rVV10 supercell at one k-point, searched from several starting structures in PBEsol, corrected for its size, and set against HSE06's band edges, with the energies of the states that are stable or nearly so from a larger supercell of 128 atoms at four k-points", "program": "VASP 6.6.1 for the supercells and the alignment of the band edges, and our DFT code for the host's permittivities, gap in HSE06 and competing phases, with our own scripts for the search, the relaxations and the size correction", "known_error": "As it's run here, against 10 measured levels of interstitials (all in Si or Ge), this method was 0.08 eV off on average, or 7% of the gap (18% at worst), where guessing mid-gap is 27% off. Any that it didn't find in the gap (2) count as at its edge. That passed our mark. The tests of the method as it's run here weren't blind: the calculation, and our rules for which values count, were refined after results on those cases had been seen, though nothing was fitted to them. Formation energies were checked only for 8 interstitial 3d metals in Si, and were 0.43 eV (16%) from measured ones on average, and mostly too low.", "formation_energies": "They are VASP's, all lowered by 0.05 eV, which is our DFT code's difference from it on single points at a charge of +3, each with its own elements. That is because VASP's PAW files here are lighter."}, "values": {"host_band_gap_in_HSE06_eV": 1.42, "stable_charges": [3, 2, 1, 0], "transition_levels": [{"charges": "+3/+2", "above_valence_band_eV": 0.73, "below_conduction_band_eV": 0.68}, {"charges": "+2/+1", "above_valence_band_eV": 1.12, "below_conduction_band_eV": 0.29}, {"charges": "+1/0", "rests_on": "a hydrogen-like model with r²SCAN's band mass", "above_valence_band_eV": 1.41, "below_conduction_band_eV": 0.01, "kind": "shallow donor"}], "formation_energy_with_fermi_level_at_valence_band_top_eV": {"+3": 0.45, "+2": 1.18, "+1": 2.3, "0": 3.71}, "formation_energy_with_fermi_level_in_mid_gap_eV": 2.57, "growth_for_these_energies": {"favours_the_defect": "most", "chemical_potentials_from_elements_at_0_K_eV": {"Al": -0.76}, "in_equilibrium_with": ["elemental In", "solid InAlP₂ from Alexandria"]}, "unpaired_electrons": {"+3": 0, "+2": 1, "+1": 0}}, "bader_charges": {"method": "Bader's partition of r²SCAN+rVV10's density in our DFT code, on VASP's structures and spins, in units of e. They are usually much smaller than formal charges.", "by_the_cell's_charge": {"+3": {"guest": 2.18, "nearest_neighbours": [{"element": "P", "count": 4, "mean_charge": -1.33, "in_the_perfect_crystal": -0.97}]}, "+2": {"guest": 1.97, "nearest_neighbours": [{"element": "P", "count": 4, "mean_charge": -1.3, "in_the_perfect_crystal": -0.97}]}, "+1": {"guest": 1.76, "nearest_neighbours": [{"element": "P", "count": 4, "mean_charge": -1.27, "in_the_perfect_crystal": -0.97}]}}}, "second_code": {"method": "Our DFT code repeated the stable states in r²SCAN+rVV10 as single points on VASP's structures and spins, with its own PAW files and its own energies of the elements. It then searched each for a lower electronic state, with the spin free and the atoms held. The structures, the band edges, any change in a larger supercell and any hydrogen-like estimate are taken from the first calculation, so those aren't checked.", "levels_above_valence_band": {"(+3/+2)": {"VASP_eV": 0.73, "dft_eV": 0.75, "difference_as_percent_of_the_gap": 1.0}, "(+2/+1)": {"VASP_eV": 1.12, "dft_eV": 1.13, "difference_as_percent_of_the_gap": 0.6}}, "formation_energy_from_the_elements_in_mid_gap": {"VASP_eV": 1.86, "dft_eV": 1.81, "difference_as_percent": -2.8}, "search_by_charge": {"+3": "It found no state more than 0.05 eV lower.", "+2": "It found no state more than 0.05 eV lower.", "+1": "It found no state more than 0.05 eV lower."}}, "g0w0": {"method": "Our DFT code ran G₀W₀ from r²SCAN, without spin–orbit coupling, on the host's own cell, with a k-mesh of 4×4×4, and on the defect's closed shells, with the supercell's 54 sites and one k-point. A closed shell's quasiparticle gives the level with the atoms held, and our own code corrects that for the cell's size, taking its charge as a point. VASP's energy of the relaxation that follows is added where an electron leaves, and subtracted where one arrives. A level that takes several electrons at once is the mean of its steps. These levels weren't converged in the cell's size or checked against measurements, and a d or f level can depend strongly on the functional from which G₀W₀ starts.", "host's_gap_eV": 1.41, "levels": {"(+2/+1)": {"r²SCAN+rVV10's_level_as_percent_of_HSE06's_gap": 80, "G₀W₀'s_level_above_its_valence_band_eV": 1.22, "as_percent_of_its_gap": 87, "steps": [{"from_charge": 1, "to_charge": 2, "G₀W₀'s_level_with_the_atoms_held_eV": 0.97, "r²SCAN+rVV10's_relaxation_energy_eV": 0.15, "change_in_a_larger_supercell_eV": 0.1}]}}}}, "HSE06": {"method": {"name": "HSE06 supercell at one k-point, with the atoms relaxed from where r²SCAN+rVV10 left them after a search in PBEsol, and corrected for its size, with r²SCAN+rVV10's changes of energy in a larger supercell of 128 atoms at four k-points", "program": "Our DFT code, after the semilocal runs in VASP 6.6.1, with our own scripts for the search, the relaxations and the size correction", "known_error": "As it's run here, against 9 measured levels of interstitials (all in Si or Ge), this method was 0.13 eV off on average, or 12% of the gap (28% at worst), where guessing mid-gap is 26% off. Any that it didn't find in the gap (2) count as at its edge. That missed our pass mark, since it lacked over a fifth of the levels. It gave no value for 1 more. The tests of the method as it's run here weren't blind: the calculation, and our rules for which values count, were refined after results on those cases had been seen, though nothing was fitted to them."}, "values": {"host_band_gap_eV": 1.42, "stable_charges": [3, 2, 1, 0], "transition_levels": [{"charges": "+3/+2", "above_valence_band_eV": 0.78, "below_conduction_band_eV": 0.63}, {"charges": "+2/+1", "above_valence_band_eV": 1.16, "below_conduction_band_eV": 0.26}, {"charges": "+1/0", "rests_on": "a hydrogen-like model with r²SCAN's band mass", "above_valence_band_eV": 1.42, "below_conduction_band_eV": 0.0, "kind": "shallow donor"}], "capture_of_a_carrier": {"check_of_the_relaxation_energy": {"method": "r²SCAN+rVV10 in VASP, on its own structures, corrected for each cell's size", "in_the_first_supercell_at_one_k_point_eV": 0.18, "in_128_atoms_with_four_k_points_eV": 0.14}, "charge_before": 2, "captures": "hole", "zero_phonon_line_eV": 0.78, "relaxation_energy_eV": 0.17, "mean_phonon_energy_meV": 27, "huang_rhys_factor": 6.2, "classical_barrier_to_nonradiative_capture_eV": 0.57, "emission_peak_if_radiative_eV": 0.62, "emission_width_at_300_K_eV": 0.23}}}, "DD-RSH-CAM": {"method": {"name": "DD-RSH-CAM supercell at one k-point, with the atoms relaxed from where r²SCAN+rVV10 left them after a search in PBEsol, and corrected for its size, with r²SCAN+rVV10's changes of energy in a larger supercell of 128 atoms at four k-points", "program": "Our DFT code, after the semilocal runs in VASP 6.6.1, with our own scripts for the search, the relaxations and the size correction", "known_error": "As it's run here, against 9 measured levels of interstitials (all in Si or Ge), this method was 0.23 eV off on average, or 20% of the gap (54% at worst), and mostly too high, where guessing mid-gap is 26% off. Any that it didn't find in the gap (2) count as at its edge. That missed our pass mark, since it lacked over a fifth of the levels. It gave no value for 1 more. The tests of the method as it's run here weren't blind: the calculation, and our rules for which values count, were refined after results on those cases had been seen, though nothing was fitted to them."}, "values": {"host_band_gap_eV": 1.45, "stable_charges": [3, 2, 1, 0], "transition_levels": [{"charges": "+3/+2", "above_valence_band_eV": 0.81, "below_conduction_band_eV": 0.64}, {"charges": "+2/+1", "above_valence_band_eV": 1.18, "below_conduction_band_eV": 0.27}, {"charges": "+1/0", "rests_on": "a hydrogen-like model with r²SCAN's band mass", "above_valence_band_eV": 1.45, "below_conduction_band_eV": 0.0, "kind": "shallow donor"}]}}}, "formation_energy_from_the_elements_in_mid_gap": {"about": "The guest comes from its element at 0 K, and any atom that it replaces returns to its own, so no compound limits their chemical potentials. The Fermi level is in the middle of HSE06's gap, and each method has its own lowest charge there. The elements have r²SCAN's structures and magnetic orders in each method, but for weak moments and moves worth under 0.05 eV, and any change that r²SCAN found in a larger supercell is added in each. Unless it's noted otherwise, the r²SCAN and rev-vdW-DF2 values are VASP's, shifted by our DFT code's difference from it on single points in r²SCAN. The HSE06 value comes from the same code and supercells as its levels, with no dispersion forces. The rev-vdW-DF2 value comes from single points in VASP on r²SCAN's structures and spins, at each charge within 0.5 eV of the lowest in r²SCAN. HSE06's and rev-vdW-DF2's formation energies haven't been checked against measurements. The charge in mid-gap is +3 in r²SCAN+rVV10, +3 in HSE06, +2 in rev-vdW-DF2.", "r²SCAN+rVV10": {"program": "VASP, shifted towards our DFT code", "charge": 3, "energy_eV": 1.81}, "HSE06": {"program": "our DFT code", "charge": 3, "energy_eV": 1.79, "by_charge_with_fermi_level_at_valence_band_top_eV": {"+3": -0.33, "+2": 0.45, "+1": 1.61}}, "rev-vdW-DF2": {"program": "VASP, shifted towards our DFT code", "charge": 2, "energy_eV": 1.76}, "agreement": {"on_the_sign": "they agree", "spread_eV": 0.05, "spread_as_percent_of_the_mean_size": 3}}, "explaining_quantities": {"about": "These are for the first supercell, and the charges that came out stable, except those whose energy is only an estimate. Each functional relaxes from the last one's structure, and stops once it's predicted to gain under 8 meV more (16 in r²SCAN, after its first step), so distances may be a few hundredths of an Å off its own minimum, or still the last one's. One k-point can split bonds that should be equal, by as much as 6% for a soft centre in a narrow gap, and so a splitting of that size doesn't show a real distortion. A guest's move off its site may be false too. Orbitals are Kohn–Sham ones at the supercell's one k-point, which misses the band edges, and count from that functional's own valence-band top with no correction for the cell's charge, so they aren't transition levels. The nearest atoms needn't all be bonded.", "host_band_edges_on_r²SCAN+rVV10's_structure_with_the_mean_potentials_aligned": {"r²SCAN+rVV10": {"valence_band_top_eV": 0.0, "conduction_band_bottom_eV": 1.06}, "HSE06": {"valence_band_top_eV": -0.24, "conduction_band_bottom_eV": 1.18}}, "host_static_permittivity_in_r²SCAN_principal_values": [12.5, 12.5, 12.5], "r²SCAN+rVV10": {"moments_and_shares": "within VASP's atomic spheres", "by_charge": {"+3": {"no_atom_moved_in_this_functional": true, "nearest_atoms_Å": {"P": [2.43, 2.43, 2.45, 2.46]}, "largest_move_of_a_host_atom_Å": 0.19, "the_cell's_moment_μB": 0, "highest_filled_orbital": {"eV": -0.21, "percent_on_the_guest": 0}, "lowest_empty_orbital": {"eV": 0.88, "percent_on_the_guest": 19}}, "+2": {"no_atom_moved_in_this_functional": true, "nearest_atoms_Å": {"P": [2.44, 2.44, 2.46, 2.47]}, "largest_move_of_a_host_atom_Å": 0.17, "the_cell's_moment_μB": 1, "moment_on_the_guest_μB": 0.14, "highest_filled_orbital": {"eV": 0.8, "percent_on_the_guest": 20}, "lowest_empty_orbital": {"eV": 1.14, "percent_on_the_guest": 19}}, "+1": {"no_atom_moved_in_this_functional": true, "nearest_atoms_Å": {"P": [2.43, 2.43, 2.47, 2.49]}, "largest_move_of_a_host_atom_Å": 0.17, "the_cell's_moment_μB": 0, "highest_filled_orbital": {"eV": 1.07, "percent_on_the_guest": 20}, "lowest_empty_orbital": {"eV": 1.97, "percent_on_the_guest": 2}}}}, "HSE06": {"moments_and_shares": "Hirshfeld's and Voronoi's, in our DFT code", "by_charge": {"+3": {"nearest_atoms_Å": {"P": [2.43, 2.43, 2.44, 2.45]}, "largest_move_of_a_host_atom_Å": 0.19, "the_cell's_moment_μB": 0, "highest_filled_orbital": {"eV": -0.26, "percent_on_the_guest": 0}, "lowest_empty_orbital": {"eV": 1.31, "percent_on_the_guest": 17}}, "+2": {"nearest_atoms_Å": {"P": [2.44, 2.44, 2.46, 2.47]}, "largest_move_of_a_host_atom_Å": 0.17, "the_cell's_moment_μB": 1, "moment_on_the_guest_μB": 0.18, "highest_filled_orbital": {"eV": 0.98, "percent_on_the_guest": 18}, "lowest_empty_orbital": {"eV": 1.55, "percent_on_the_guest": 18}}, "+1": {"nearest_atoms_Å": {"P": [2.44, 2.44, 2.48, 2.5]}, "largest_move_of_a_host_atom_Å": 0.16, "the_cell's_moment_μB": 0, "highest_filled_orbital": {"eV": 1.24, "percent_on_the_guest": 19}, "lowest_empty_orbital": {"eV": 2.43, "percent_on_the_guest": 3}}}}, "DD-RSH-CAM": {"moments_and_shares": "Hirshfeld's and Voronoi's, in our DFT code", "by_charge": {"+3": {"nearest_atoms_Å": {"P": [2.42, 2.42, 2.44, 2.45]}, "largest_move_of_a_host_atom_Å": 0.19, "the_cell's_moment_μB": 0, "highest_filled_orbital": {"eV": -0.26, "percent_on_the_guest": 0}, "lowest_empty_orbital": {"eV": 1.4, "percent_on_the_guest": 17}}, "+2": {"no_atom_moved_in_this_functional": true, "nearest_atoms_Å": {"P": [2.44, 2.44, 2.46, 2.47]}, "largest_move_of_a_host_atom_Å": 0.17, "the_cell's_moment_μB": 1, "moment_on_the_guest_μB": 0.17, "highest_filled_orbital": {"eV": 0.94, "percent_on_the_guest": 18}, "lowest_empty_orbital": {"eV": 1.62, "percent_on_the_guest": 18}}, "+1": {"nearest_atoms_Å": {"P": [2.44, 2.44, 2.48, 2.5]}, "largest_move_of_a_host_atom_Å": 0.16, "the_cell's_moment_μB": 0, "highest_filled_orbital": {"eV": 1.21, "percent_on_the_guest": 19}, "lowest_empty_orbital": {"eV": 2.52, "percent_on_the_guest": 3}}}}}, "structure": {"host": {"relaxed_in": "r²SCAN+rVV10", "relaxed_by": "our DFT code", "cell": {"a": 5.886}, "sites": [["In", "4a", 0, 0, 0], ["P", "4c", 0.25, 0.25, 0.25]], "starting_structure": "a measured one from the Crystallography Open Database"}, "defect_in_r²SCAN+rVV10": {"supercell_vectors_Å": [[-8.829, 0.0, 8.829], [0.0, 8.829, 8.829], [-8.829, 8.829, 0.0]], "the_16_nearest_atoms_from_the_guest_by_charge_Å": {"+3": [["P", -1.41, 1.38, 1.42], ["P", 1.43, 1.36, -1.42], ["P", -1.4, -1.45, -1.39], ["P", 1.4, -1.45, 1.4], ["In", 0.01, 3.09, 0.0], ["In", 0.0, -0.03, -3.13], ["In", -3.13, -0.02, 0.01], ["In", 0.0, -0.02, 3.13], ["In", 3.14, -0.03, 0.0], ["In", 0.0, -3.16, 0.0], ["P", -1.5, 4.39, -1.51], ["P", 1.52, 4.39, 1.51], ["P", -4.44, 1.47, -1.51], ["P", -1.5, 1.47, -4.44], ["P", 1.52, 1.47, 4.45], ["P", 4.45, 1.46, 1.51]], "+2": [["P", 1.41, 1.4, -1.41], ["P", -1.41, 1.4, 1.41], ["P", -1.42, -1.43, -1.42], ["P", 1.43, -1.44, 1.42], ["In", 0.0, 3.1, 0.0], ["In", 0.0, 0.0, 3.11], ["In", -3.11, 0.0, 0.0], ["In", 0.0, 0.0, -3.11], ["In", 3.11, 0.0, 0.0], ["In", 0.0, -3.11, 0.0], ["P", -1.5, 4.43, -1.5], ["P", 1.5, 4.43, 1.5], ["P", -4.44, -1.5, 1.5], ["P", -4.44, 1.5, -1.5], ["P", -1.49, -1.5, 4.44], ["P", 1.5, -1.5, -4.44]], "+1": [["P", -1.4, 1.41, 1.4], ["P", 1.41, 1.4, -1.41], ["P", -1.43, -1.42, -1.43], ["P", 1.44, -1.43, 1.44], ["In", 0.0, -3.08, 0.0], ["In", -3.09, 0.02, -0.01], ["In", 0.0, 3.09, -0.01], ["In", 0.01, 0.02, 3.09], ["In", -0.01, 0.01, -3.09], ["In", 3.09, 0.01, 0.01], ["P", 1.5, -4.42, -1.51], ["P", -1.5, -4.43, 1.5], ["P", -4.45, -1.47, 1.49], ["P", -1.5, -1.47, 4.45], ["P", 4.45, -1.47, -1.51], ["P", 1.5, -1.47, -4.46]]}}}, "notes": {"on all the methods": ["Charges from +3 to −1 were calculated, in a supercell of 54 atoms whose images lie 12.5 Å apart. There, at one mean-value k-point, away from Γ, VASP relaxed 51 defect structures with PBEsol, and then, with r²SCAN+rVV10, the best at each charge that the defect held. A relaxation stops, often at its first step in the second functional, once it is predicted to gain under 4 meV more in the first or 8 meV in the second (16 after its first step), and that gain is counted. One that runs out of steps may have up to 50 meV left. The size correction (after Kumagai and Oba) uses a static permittivity of 12.5. Of the structures in PBEsol, 36 began from random places, at charges of +3, +2 and +1. Where PBEsol left other forms near the best there, the lowest few were relaxed in r²SCAN+rVV10 too. That stage found no clearly lower state that is counted.", "At a charge of −1 at least one starting structure didn't settle, or moved atoms too far out for this cell, and is left out.", "Only its likeliest places and some random ones were calculated, so a lower one may have been missed.", "A guest that takes a host atom's site, and leaves that atom between the others, can count as this defect too, but the search often misses such forms. The values aren't compared with those of the two as separate defects, which may cost less.", "Only the nearest neighbours are listed, so longer bonds may be left out.", "Every value leaves out spin–orbit coupling, which in r²SCAN+rVV10 narrows the host's gap by 0.03 eV (3%).", "The host was relaxed with its symmetry kept. On a coarser k-mesh that both codes took, VASP's gap with the supercell's PAW files differs from our DFT code's in HSE06 by −0.004 eV (−0.2%), and in DD-RSH-CAM by −0.016 eV (−1.1%).", "DD-RSH-CAM's share of exact exchange comes from the electronic permittivity in r²SCAN, and wasn't made self-consistent. Fitted to the screening in the random-phase approximation on r²SCAN's bands, its inverse range is 1.20 Å⁻¹.", "The search can still miss a lower structure. In 91 settled defects of a random sample, twelve further random starting structures at each charge that they held lowered the least energy at some Fermi level by over 0.1 eV in 11, in r²SCAN's first supercell. The median of those falls was 0.4 eV (17% of the gap), and the largest 1.9 eV. Counting unstable charges too, 27 of 424 states fell by over 0.1 eV. This record's values include no such further random structures.", "To scale any error here, 0.1 eV is 7.1% of this crystal's gap in HSE06. The tests and other runs of ours that the methods' notes cite mostly used earlier builds of the programs."], "on r²SCAN+rVV10": ["Aligned by the mean electrostatic potential, HSE06's valence-band top lies 0.24 eV below r²SCAN+rVV10's, and its conduction-band bottom 0.12 eV above r²SCAN+rVV10's, whose gap is 1.06 eV with the supercell's settings. Unless it is said below, a deep level stays put while those edges move, so its depth changes by that edge's shift.", "With r²SCAN+rVV10, VASP also relaxed the states that are stable or nearly so in a larger supercell, of 128 atoms whose images lie 16.6 Å apart, and corrected them likewise. That changed their energies by −0.13 eV at +3, +0.05 eV at +2 and +0.15 eV at +1. In that cell they and the perfect crystal were last relaxed with four k-points in place of one, which by itself changed their energies by up to 0.04 eV. The results include those changes, while the structures and the relaxation that follows a capture are the first cell's. Any other charge takes the change of the nearest one that was repeated. Counting from the valence-band top, the first cell alone gave (+3/+2) at 0.55 eV; (+2/+1) at 1.03 eV; (+1/0) shallow, under 0.01 eV from the conduction-band bottom by a hydrogen-like model. A still larger cell might move (+3/+2) by up to as much again, either way.", "The level (+1/0) is shallow: no deeper state of its electron was found by a search that began in PBEsol, and a hydrogen-like model with a calculated band mass of 0.097 free-electron masses binds it by under 0.01 eV.", "At a charge of +3, it has 4 P at 2.44 Å. At a charge of +2, with one unpaired electron and 54% of the atoms' spin on one Al and two In, it has 4 P at 2.44 to 2.47 Å. At a charge of +1, it has 4 P at 2.43 to 2.49 Å.", "From its element at 0 K, whatever else that would form, it costs 0.76 eV less.", "At a charge of +2 the defect can capture a hole from the valence-band top, which frees 0.73 eV. The atoms then move, by 1.5 amu^½ Å in mass-weighted distance, and give 0.18 eV to phonons, so the emission peaks at 0.55 eV. Of that relaxation, 0.08 eV is the correction for the cell's size, mostly for the ions' polarisation beyond it. The motion and its forces are only those within the cell. By the forces that set off that motion, the phonons' mean energy is 27 meV, and so the Huang–Rhys factor is 6.7. That makes the band 0.16 eV wide at half its height in the cold, and 0.24 eV at 300 K. The two states' parabolas cross 0.42 eV up, which is the classical barrier to capture without light. Any error in HSE06's gap passes into these energies. Stiff modes rule the phonons' mean energy, so the Huang–Rhys factor is a lower bound. In our tests of an earlier version of this method in GaN, emission peaks were 0.15 to 0.9 eV too low, or 4 to 26% of its gap.", "With the Fermi level at the valence-band top, the formation energy is 6.94 eV at a charge of −1. By these runs that charge is never stable, and in a larger cell the defect may not keep it.", "The size correction reaches 1.5 eV in the first supercell, so the energy at a charge of +3 is less sure.", "The chemical potentials rest on energies at 0 K in r²SCAN+rVV10, by our DFT code, of the elements, the host and any competing phases, each relaxed within its symmetry and searched for lower magnetic states in small cells. Those phases were picked from lists of known and predicted crystals by earlier calculations and learned potentials' estimates, so one may have been missed. Unmeasured cells that seem to be only the host with a little of the guest weren't counted.", "The potentials depend on a compound of which our lists have no measured structure. If it isn't really so stable, the defect would usually cost less."], "on HSE06": ["Our DFT code then relaxed the perfect cell and five of the defect's structures in HSE06, on the same lattice but without dispersion forces. The perfect cell's atoms hardly moved. The valence-band top is the perfect cell's highest level, moved by HSE06's step from its k-point to the true top, and the gap of 1.4 eV is HSE06's by our DFT code.", "At each structure's end our DFT code searched for a lower electronic state, with the net spin free. The atoms were held in that search, so it can miss a state that is lower only once they have moved. For the states that count it found none more than 0.03 eV lower.", "With r²SCAN+rVV10, VASP also relaxed the states that are stable or nearly so in a larger supercell, of 128 atoms whose images lie 16.6 Å apart, and corrected them likewise. That changed their energies by −0.13 eV at +3, +0.05 eV at +2 and +0.15 eV at +1. In that cell they and the perfect crystal were last relaxed with four k-points in place of one, which by itself changed their energies by up to 0.04 eV. HSE06 wasn't run in that cell, and its energies at those charges are given the same changes. A still larger cell might move a level by up to as much again, either way. Any other charge takes the change of the nearest one that was repeated.", "As the Fermi level rises through the gap, the defect's charge goes from +3 to +2, then +1, then 0. (+3/+2) lies 0.78 eV above the valence-band top and 0.63 eV below the conduction-band bottom. (+2/+1) lies 1.16 eV above the valence-band top and 0.26 eV below the conduction-band bottom. (+1/0) is shallow: no deeper state of its electron was found, and a hydrogen-like model with a calculated band mass of 0.097 free-electron masses binds it by under 0.01 eV. No negative state was found to be stable in the gap.", "Counting from the valence-band top, the study from r²SCAN+rVV10's energies, in the same gap, has (+3/+2) at 0.73 eV; (+2/+1) at 1.12 eV; (+1/0) shallow, under 0.01 eV from the conduction-band bottom by a hydrogen-like model.", "At a charge of +3, it has 4 P at 2.43 to 2.45 Å. At a charge of +2, with one unpaired electron and 39% of the atoms' spin on one Al and two In, it has 4 P at 2.44 to 2.47 Å. At a charge of +1, it has 4 P at 2.44 to 2.50 Å.", "The defect's own relaxation in HSE06 gained 0.01 eV at +3, 0.01 eV at +2, 0.01 eV at +1, 0.01 eV at 0 and 0.01 eV at −1.", "At a charge of +2 the defect can capture a hole from the valence-band top, which frees 0.78 eV. The atoms then move, by 1.5 amu^½ Å in mass-weighted distance, and give 0.17 eV to phonons, so the emission peaks at 0.62 eV. Of that relaxation, 0.09 eV is the correction for the cell's size, mostly for the ions' polarisation beyond it. The motion and its forces are only those within the cell. By the forces that set off that motion, the phonons' mean energy is 27 meV, and so the Huang–Rhys factor is 6.2. That makes the band 0.16 eV wide at half its height in the cold, and 0.23 eV at 300 K. The two states' parabolas cross 0.57 eV up, which is the classical barrier to capture without light. Any error in HSE06's gap passes into these energies. Stiff modes rule the phonons' mean energy, so the Huang–Rhys factor is a lower bound. This hybrid's light, as it's calculated here, wasn't checked against measurement.", "A shallow level's depth isn't the hybrid's own, since the model takes the mass and permittivity that the study in r²SCAN used."], "on DD-RSH-CAM": ["Our DFT code then relaxed the perfect cell and five of the defect's structures in DD-RSH-CAM, on the same lattice but without dispersion forces. The perfect cell's atoms hardly moved. The valence-band top is the perfect cell's highest level, moved by DD-RSH-CAM's step from its k-point to the true top, and the gap of 1.5 eV is DD-RSH-CAM's by our DFT code. DD-RSH-CAM's share of exact exchange falls from 100% at short range to 10% at long range, which is the inverse of the crystal's electronic permittivity, and is half way between at 0.4 Å.", "At each structure's end our DFT code searched for a lower electronic state, with the net spin free. The atoms were held in that search, so it can miss a state that is lower only once they have moved. For the states that count it found none more than 0.03 eV lower.", "With r²SCAN+rVV10, VASP also relaxed the states that are stable or nearly so in a larger supercell, of 128 atoms whose images lie 16.6 Å apart, and corrected them likewise. That changed their energies by −0.13 eV at +3, +0.05 eV at +2 and +0.15 eV at +1. In that cell they and the perfect crystal were last relaxed with four k-points in place of one, which by itself changed their energies by up to 0.04 eV. DD-RSH-CAM wasn't run in that cell, and its energies at those charges are given the same changes. A still larger cell might move a level by up to as much again, either way. Any other charge takes the change of the nearest one that was repeated.", "As the Fermi level rises through the gap, the defect's charge goes from +3 to +2, then +1, then 0. (+3/+2) lies 0.81 eV above the valence-band top and 0.64 eV below the conduction-band bottom. (+2/+1) lies 1.18 eV above the valence-band top and 0.27 eV below the conduction-band bottom. (+1/0) is shallow: no deeper state of its electron was found, and a hydrogen-like model with a calculated band mass of 0.097 free-electron masses binds it by under 0.01 eV. No negative state was found to be stable in the gap.", "Counting from the valence-band top, the study from r²SCAN+rVV10's energies, in HSE06's gap of 1.4 eV, has (+3/+2) at 0.73 eV; (+2/+1) at 1.12 eV; (+1/0) shallow, under 0.01 eV from the conduction-band bottom by a hydrogen-like model. That puts (+3/+2) 0.68 eV and (+2/+1) 0.29 eV below HSE06's conduction-band bottom.", "At a charge of +3, it has 4 P at 2.42 to 2.45 Å. At a charge of +2, with one unpaired electron and 38% of the atoms' spin on one Al and two In, it has 4 P at 2.44 to 2.47 Å. At a charge of +1, it has 4 P at 2.44 to 2.50 Å.", "The defect's own relaxation in DD-RSH-CAM gained 0.01 eV at +3, 0.00 eV at +2, 0.01 eV at +1, 0.01 eV at 0 and 0.01 eV at −1.", "At a charge of +2 the defect can capture a hole from the valence-band top, which frees 0.81 eV. The atoms then move, by 1.6 amu^½ Å in mass-weighted distance, and give 0.18 eV to phonons, so the emission peaks at 0.63 eV. Of that relaxation, 0.09 eV is the correction for the cell's size, mostly for the ions' polarisation beyond it. The motion and its forces are only those within the cell. By the forces that set off that motion, the phonons' mean energy is 28 meV, and so the Huang–Rhys factor is 6.5. That makes the band 0.17 eV wide at half its height in the cold, and 0.24 eV at 300 K. The two states' parabolas cross 0.55 eV up, which is the classical barrier to capture without light. Any error in DD-RSH-CAM's gap passes into these energies. Stiff modes rule the phonons' mean energy, so the Huang–Rhys factor is a lower bound. This hybrid's light, as it's calculated here, wasn't checked against measurement.", "A shallow level's depth isn't the hybrid's own, since the model takes the mass and permittivity that the study in r²SCAN used."]}, "run_times": ["HSE06 single point, with a search for lower states, in our DFT code, 2 runs (54 to 55 atoms): 8 to 12 s each on one H200.", "HSE06 relaxation, with a search for lower states, in our DFT code, 6 runs (54 to 55 atoms): 11 to 17 s each on one H200.", "HSE06 band edges of the host in our DFT code (2 atoms): 5 s on 16 vCPUs (AMD EPYC).", "DD-RSH-CAM single point, with a search for lower states, in our DFT code, 2 runs (54 to 55 atoms): 10 to 19 s each on one H200.", "DD-RSH-CAM relaxation, with a search for lower states, in our DFT code, 6 runs (54 to 55 atoms): 14 to 24 s each on one H200.", "DD-RSH-CAM band edges of the host in our DFT code (2 atoms): 6 s on 16 vCPUs (AMD EPYC).", "HSE06 single point of a reference in our DFT code (1 atoms): 11 s on 8 vCPUs (AMD EPYC).", "r²SCAN+rVV10 single point, with a search for lower states, in our DFT code, 4 runs (54 to 55 atoms): 37 to 64 s each on 8 vCPUs (AMD EPYC).", "r²SCAN+rVV10 single point of a reference in our DFT code (1 atoms): 4 s on 8 vCPUs (AMD EPYC).", "G₀W₀ of the host in our DFT code (2 atoms): 5 s on 16 vCPUs (AMD EPYC).", "G₀W₀ of a doped supercell in our DFT code (55 atoms): 62 s on 16 vCPUs (AMD EPYC)."]}